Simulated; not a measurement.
{"formula": "Ga", "space_group": "R-3m", "property": "optical response and colour of a metal", "method": {"name": "r²SCAN", "program": "dft", "known_error": "In our tests on 21 metals, its reflectance near 633 nm missed the measured one by 4 percentage points in the median, but by 19 to 28 in copper, TiN and AuAl₂, and in an earlier test by 38 in VN."}, "notes": ["The spectrum is that of independent particles, without local fields or spin–orbit coupling. The free electrons' damping isn't calculated, but taken as 0.1 eV. The transitions between bands are smeared by 0.1 eV, and their lifetimes, which would smooth peaks and dips, are left out.", "A reflectance is a flat surface's at normal incidence, and the colour is that of its mirror reflection in daylight. They and ε are means over polarisations. The film is free-standing and has that mean ε, and the sunlight is AM1.5G. The sphere is far smaller than the wavelength, and a value for a range is a mean over photon energy.", "The lowest plasmon is taken as the first energy at which ε₁ rises through zero with an ε₂ under 2, or under 5 if that zero is sharp. The strongest peak of energy loss can lie far higher. Over 8 eV ε₁ often grazes zero, so the plasmon can be many eV wide, and another zero could have counted. Its energy hasn't been tested against measurement.", "The remaining notes are on the crystal's structure and ground state.", "A real form can lie above another if it is made at high pressure or temperature. DFT can also misrank two forms, as r²SCAN puts rutile above anatase, and hcp Co above bcc."], "caution": "The crystal's structure or ground state is in some doubt; see the notes after the results.", "structure": {"cell": {"a": 9.038, "c": 16.949}, "sites": [["Ga", "3a", 0, 0, 0], ["Ga", "9e", 0.5, 0, 0], ["Ga", "18h", 0.1006, 0.8994, 0.5773], ["Ga", "18h", 0.0999, 0.9001, 0.1781], ["Ga", "18h", 0.1624, 0.8376, 0.9377]], "relaxed_in": "r²SCAN", "starting_structure": "a measured one from the Crystallography Open Database"}, "values": {"unscreened_plasma_energy_of_free_electrons_eV": 6.76, "least_unscreened_plasma_energy_over_polarisations_eV": 6.69, "polarisation_of_plasmon_and_onset": "none, as they are those of the mean ε", "lowest_plasmon_eV": 13.79, "interband_onset_eV": null, "reflectance_percent": {"450 nm": 87, "550 nm": 88, "633 nm": 88, "650 nm": 88}, "permittivity_at_633_nm": {"ε1": -51, "ε2": 29}, "interband_ε2": {"0.5 eV": 293, "0.75 eV": 173, "1 eV": 120, "1.25 eV": 82, "1.5 eV": 55, "2 eV": 27, "3 eV": 8.8, "5 eV": 2.1}, "plasmonic_quality_−ε1/ε2_at_633_nm": 1.8, "colour_CIELAB": {"L*": 95, "a*": 0, "b*": 0, "C*": 0}, "sunlight_absorbed_by_an_opaque_piece_percent": 12, "daylight_through_a_10_nm_film_percent": 8, "width_of_hyperbolic_range_eV": 0.0, "absorption_of_a_small_sphere_in_water_um2_per_um3": {"400 to 700 nm": 3.5, "700 to 1350 nm": 0.94}, "mean_interband_ε2_from_800_to_2500_nm": 132}, "ground_state": {"method": "r²SCAN", "program": "dft", "energy_above_hull_meV_per_atom": 92, "magnetic_order": "none"}, "notes_on_the_results": {"notes": ["The free electrons' plasma energy is 6.76 eV (6.7 across c and 6.9 along c). With the transitions between bands, the lowest plasmon lies at 13.79 eV, where the mean ε₁ rises through zero and ε₂, with the free electrons' part, is 0.07.", "The mean ε₂ of the transitions between bands is already over 1 at 0.3 eV, the lowest energy that is looked at, so no onset is given. A clear window, in which it stays under 1 just above the plasmon, is looked for only where the plasmon lies under 5 eV.", "The absorption of a small sphere of it in water has no strong, clear peak between 0.5 and 5 eV, but rises to 35 μm² per μm³ by 5 eV. The sphere's plasmon needs ε₁ near −3.5 and a small ε₂.", "The remaining notes are on the crystal's structure and ground state.", "Another structure of this formula, a measured one (COD 9008085) in space group Cmce, lies 91 meV per atom below the crystal."]}, "run_times": {"this_property": ["r²SCAN single point with independent-particle optics (22 atoms, 175 k-points, 265 bands, k·p interpolation between the k-points): 79 s on 16 vCPUs (AMD EPYC)."]}}